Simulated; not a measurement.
{"formula": "La3TaO7", "space_group": "Cmcm", "property": "large polarons", "method": {"name": "r²SCAN, by Fröhlich's model and Feynman's solution of it, from the band masses, the Born charges and the vibrations at Γ", "program": "dft", "known_error": "In our tests on six simple semiconductors and halides, the electrons' coupling lay within 20% of the value that follows from measurements in five (listed by Devreese, arXiv:cond-mat/0004497) and was half of it in CuCl (whose measured phonon we took from memory), and holes, edges of d or f bands and compounds of Pb, Bi or Po weren't tested."}, "notes": ["Spin–orbit coupling is left out. Where an edge is made of the levels of Ta, other than s levels, it can change that carrier's mass severalfold, and the other values change with the mass.", "Masses are in electron masses, at the polar phonons' energy from each band edge, and α is the Fröhlich coupling. The model leaves out short-range forces, which can trap a carrier whatever its α.", "Here k is in the reciprocal vectors of the cell that is given.", "The remaining notes are on the crystal's structure and ground state.", "A crystal with this formula and space group has been made, but this one began from another, predicted structure, and needn't have the same arrangement of atoms.", "In a wide-gap oxide of Ti, V, Nb, Ta, Mo or W, the gap in r²SCAN is typically 0 to 15% below the measured edge of absorption, by our tests."], "caution": "Some of these results are doubtful; see the notes after them.", "structure": {"cell": {"a": 7.731, "b": 11.073, "c": 7.825}, "sites": [["La", "4a", 0, 0, 0], ["La", "8g", 0.2345, 0.2661, 0.25], ["Ta", "4b", 0, 0.5, 0], ["O", "4c", 0, 0.1333, 0.25], ["O", "4c", 0, 0.4513, 0.25], ["O", "4c", 0, 0.8715, 0.25], ["O", "16h", 0.1884, 0.3789, 0.5264]], "relaxed_in": "r²SCAN", "starting_structure": "a guess, made by putting other elements into another crystal's structure, and relaxing or resizing it with learned potentials"}, "values": {"electron_frohlich_coupling": null, "electron_polaron_binding_meV": null, "electron_polaron_mass_m_e": null, "hole_frohlich_coupling": null, "hole_polaron_binding_meV": null, "hole_polaron_mass_m_e": null, "mean_longitudinal_polar_phonon_meV": null}, "ground_state": {"method": "r²SCAN", "program": "dft", "energy_above_hull_meV_per_atom": 6, "magnetic_order": "none"}, "notes_on_the_results": {"notes": ["A vibration at Γ is too near zero to tell whether the crystal would distort. It lies at 11i cm⁻¹, and its kinetic energy is 90% La and 10% O.", "ε∞ is 4.42. What follows is for the undistorted crystal, and leaves out any vibration that stays imaginary with the long wave's own field. By the others, 1/ε∞ − 1/ε₀, as a mean over directions, is 0.208. The longitudinal polar modes that screen most lie between 22 and 81 meV. One mean stands for them only roughly. Of all this, only ε∞ counts as a value.", "Electrons, at the zone-boundary point k = (0.5, 0.5, 0): the conductivity mass is 1.4, and α uses ⟨√m⟩² = 1.9. Summed over the polar modes, α is 4.72, and with a mean phonon of 57 meV the length √(ħ/2mω) is 5.9 Å. The polaron is bound by 288 meV, and its mass is 11. With the band's anisotropy, the coupling is taken to add to the polaron's mass as α = 6.15 would in a round band. By direction and band, the masses run from about 0.74 to 13 or more, so one mass stands for them only roughly. The polaron's mass is unsure, since at so strong a coupling it rises steeply with any error in α, and the carrier may trap itself. None of these numbers for the electrons counts as a value, since the crystal may distort.", "Holes, at a point near k = (0, 0.78, 0): the conductivity mass is 2.2, and α uses ⟨√m⟩² = 2.6. Summed over the polar modes, α is 5.31, and with a mean phonon of 59 meV the length √(ħ/2mω) is 5.0 Å. The polaron is bound by 337 meV, and its mass is 28. With the band's anisotropy, the coupling is taken to add to the polaron's mass as α = 6.87 would in a round band. By direction and band, the masses run from about 1.0 to 5.2 or more, so one mass stands for them only roughly. The polaron's mass is unsure, since at so strong a coupling it rises steeply with any error in α, and the carrier may trap itself. Another valley at a point near k = (0.34, 0, 0), 0.14 eV further from the gap, is left out. None of these numbers for the holes counts as a value, since the crystal may distort.", "The remaining notes are on the crystal's structure and ground state.", "The crystal lies 6 meV per atom above another structure of this formula, one from the Materials Project in space group Cmcm too but with its atoms arranged differently."]}, "run_times": {"this_property": ["r²SCAN DFPT Γ-point phonons, permittivity and Born charges with their ground state (22 atoms, 36 k-points, further k-points of its own for the field's response): 59 s on 16 vCPUs (AMD EPYC).", "r²SCAN DFPT Γ-point phonons with their ground state (22 atoms, 128 k-points): 2.1 min on 16 vCPUs (AMD EPYC).", "r²SCAN single point with band energies, 2 runs (22 atoms, 36 k-points): 16 s (bands at 91 k-points) and 18 s (bands at 99 k-points) on 16 vCPUs (AMD EPYC).", "r²SCAN single point with band energies, 6 runs (22 atoms, 36 k-points): from 13 s to 19 s (both of those: bands at 6 k-points) on 4 vCPUs (AMD EPYC), summing to 1.7 min.", "Together these used 65 vCPU-minutes."]}}